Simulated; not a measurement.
{"formula": "Ag2AlBSe4", "space_group": "I-4", "property": "point defect", "of": {"defect": "Se on Al's site"}, "method": {"name": "r²SCAN supercell at one k-point, searched from several starting structures in PBEsol, corrected for its size, and set against HSE06's band edges", "program": "VASP 6.6.1, with our DFT code for the band edges and the permittivity, and pydefect 0.10.1 for the correction"}, "notes": ["Charges from +3 to −3 were calculated, in a supercell of 48 atoms whose images lie 10.6 Å apart. There, at one mean-value k-point, away from Γ, VASP relaxed 29 defect structures with PBEsol, and then, with r²SCAN, the best at each charge that the defect held. A relaxation stops, often at its first step in the second functional, once it is predicted to gain under 4 meV more in the first or 8 meV in the second, and that gain is counted. One that runs out of steps may have up to 50 meV left. The size correction (after Kumagai and Oba) uses a static permittivity of 8.7 to 9.8 by axis.", "Only the nearest neighbours are listed, so longer bonds may be left out.", "The remaining notes are on the crystal's structure and ground state.", "r²SCAN puts Cu's and Ag's filled d levels too high, so such a compound's gap is typically 0.6 to 1.1 eV too narrow, and can close."], "caution": "Some of these results are doubtful; see the notes after them.", "values": {"stable_charges": null, "transition_levels": null, "formation_energy_with_fermi_level_at_valence_band_top_eV": null, "formation_energy_with_fermi_level_in_mid_gap_eV": null}, "structure": {"cell": {"a": 5.87, "c": 10.145}, "sites": [["Ag", "2a", 0, 0, 0], ["Ag", "2c", 0, 0.5, 0.25], ["Al", "2b", 0, 0, 0.5], ["B", "2d", 0, 0.5, 0.75], ["Se", "8g", 0.191, 0.2773, 0.635]], "relaxed_in": "r²SCAN", "starting_structure": "a calculated one from the Alexandria database"}, "ground_state": {"method": "r²SCAN", "program": "our DFT code", "energy_above_hull_meV_per_atom": 37, "magnetic_order": "none"}, "notes_on_the_results": {"notes": ["The band edges are HSE06's, by our DFT code, 2.4 eV apart. Aligned by the mean electrostatic potential, HSE06's valence-band top lies 0.41 eV below r²SCAN's, and its conduction-band bottom 0.17 eV above r²SCAN's, whose gap is 1.78 eV with the supercell's settings. Unless it is said below, a deep level stays put while those edges move, so its depth changes by that edge's shift.", "The defect's levels aren't settled, since at a charge of −3 the whole cell rearranged. Started from the same rearrangement, the perfect supercell gains nothing that matters in PBEsol, so the rearrangement is the defect's own, and reaches too far for this cell.", "The study goes on without counting those runs of the defect, so none of the numbers below is settled. That leaves no calculated state at a charge of −3, though one there may be stable. It may lie far lower, so any formation energy below may be far too high, and any charge beyond those that were calculated is a guess. As the Fermi level rises through the gap, the defect's charge goes from +1 to 0, then −1, then −2. (+1/0) lies 0.50 eV above the valence-band top and 1.87 eV below the conduction-band bottom. (0/−1) lies 0.98 eV above the valence-band top and 1.38 eV below the conduction-band bottom. (−1/−2) lies 1.80 eV above the valence-band top and 0.56 eV below the conduction-band bottom.", "At a charge of +1, it has 3 Se at 2.44 to 2.65 Å and 1 Ag at 2.86 Å, where Al had 4 Se at 2.40 Å (of which 1 Se is now 3.35 Å away), and lies 1.2 Å off the site. At a charge of 0, with one unpaired electron and 53% of the atoms' spin on three Se, it has 3 Se at 2.43 to 2.65 Å and 1 Ag at 2.90 Å, where Al had 4 Se at 2.40 Å (of which 1 Se is now 3.28 Å away), and lies 1.1 Å off the site. At a charge of −1, it has 3 Se at 2.49 to 2.75 Å and 1 Ag at 2.78 Å, where Al had 4 Se at 2.40 Å (of which 1 Se is now 3.23 Å away), and lies 1.0 Å off the site, and one Se atom has moved 0.8 Å away from the defect's site. At a charge of −2, with one unpaired electron and 41% of the atoms' spin on one Se, it has 2 Se at 2.44 to 2.83 Å and 2 Ag at 2.61 to 2.81 Å, where Al had 4 Se at 2.40 Å (of which 2 Se are now 3.16 to 3.33 Å away), and lies 1.4 Å off the site, and one Se atom has moved 1.1 Å away from the defect's site.", "Formation energy, not settled: 1.24 eV with the Fermi level in mid-gap (0.94 eV at the valence-band top and −0.51 eV at the conduction-band bottom), under the conditions of growth that favour the defect most, with chemical potentials, counted from the elements at 0 K, of −0.11 eV for Se and −2.59 eV for Al, in equilibrium with solid BSe from our own calculations, solid BSe₂ from the Materials Project, solid Ag₉AlSe₆ from the Materials Project and solid AgAlSe₂ from the Materials Project. Where the energy is below zero, the defect would form until it had moved the Fermi level. These energies put the crystal 37 meV per atom above its competing phases of other formulas, so it is taken as level with them, which narrows the chemical potentials' range or fixes them.", "At a charge of 0 the defect can capture an electron from the conduction-band bottom, which frees 1.38 eV. Its luminescence isn't settled, since its levels aren't, so these numbers are only for information. The atoms then move, by 7.1 amu^½ Å in mass-weighted distance, and give 0.22 eV to phonons, so the emission peaks at 1.16 eV. Of that relaxation, 0.07 eV is the correction for the cell's size, mostly for the ions' polarisation beyond it. The motion and its forces are only those within the cell. By the forces that set off that motion, the phonons' mean energy is 26 meV, and so the Huang–Rhys factor is 8.7. That makes the band 0.18 eV wide at half its height in the cold, and 0.26 eV at 300 K. The two states' parabolas cross 1.5 eV up, which is the classical barrier to capture without light. Any error in HSE06's gap passes into these energies.", "At a charge of −3 at least one starting structure didn't settle, or rearranged the whole cell, and is left out.", "These further numbers aren't settled. A state at a charge of −3 isn't counted, since the whole cell rearranged. If it is counted, then by r²SCAN's own states, at +1, 0, −1, −2 and −3, (−2/−3) lies 0.55 eV below the conduction-band bottom."], "on_the_method": {"known_error": "This sort of defect wasn't checked systematically, but donors' levels deeper than 0.1 eV were 0.4 eV from measured ones on average, and anion vacancies' 0.6 eV; formation energies were 0.5 eV off for Schottky and Frenkel pairs, nearly all in halides, and a like calculation of neutral oxygen vacancies was 0.8 eV off."}}, "run_times": {"this_property": ["Our DFT code, r²SCAN single point (8 atoms, 4×4×4 k-mesh): 5 s on 4 vCPUs (AMD EPYC 9R45).", "Our DFT code, HSE06 single point with band energies (8 atoms, 4×4×4 k-mesh, bands at 1 k-point): 47 s on 16 vCPUs (AMD EPYC).", "Our DFT code, r²SCAN single point with band energies (8 atoms, 5×5×5 k-mesh, bands at 4 k-points): 10 s on 4 vCPUs (AMD EPYC).", "Our DFT code, r²SCAN DFPT Γ-point phonons, permittivity and Born charges with their ground state (8 atoms, 5×5×5 k-mesh, further k-points of its own for the field's response): 48 s on 16 vCPUs (AMD EPYC).", "pydefect, finite-size charge corrections, 33 runs: 2 to 3 s each on 4 vCPUs, summing to 82 s.", "Its runs, timed or not, include those on the perfect crystal, and any on an element, but not those behind its hull of competing phases."]}}